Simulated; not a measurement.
{"film": "hydrogenated amorphous silicon carbide (SiC:H) with 42% H", "guest": "Y", "method": "Plane-wave PAW DFT in our DFT code, at Γ, in fixed periodic cells with one added atom of the guest. Many starts were proposed by a learned potential, and r²SCAN found every structure here, with a cutoff of 330 eV, coarse grids and a held total spin. Energies are single points at those structures, with a free spin and the program's search for lower electronic states, in r²SCAN, r²SCAN+rVV10 and PBEsol at 570 eV, and in HSE06 and DD-PBE0 at 510 eV. (The cutoffs are smooth, and the program's warnings quote their upper ends, 10% higher.) Another method may prefer another site, spin or path than r²SCAN's. DD-PBE0 is PBE0 with 1/ε∞ of exact exchange, here 0.24. A full shell with a wide gap was tested for a magnetic state only in r²SCAN. There is no spin–orbit coupling, and no thermal or zero-point term. A cell's highest filled and lowest empty Kohn–Sham levels are given where they lie at the guest, shifted for its images, which can put them outside the gap.", "cells": "The film is modelled by 5 periodic cells, with no surface, which were chosen from 12 for a low energy and a wide gap. Each was built from chosen groups, with no dangling bond, by Wooten, Winer and Weaire's bond switching on our own rough springs, at a chosen 1.95 g/cm³, so its chemistry is assumed, and a deposited film has more defects. The learned potential PET-MAD-S 1.6 then relaxed each, with or without a brief anneal, and kept whichever of 70 or more local disturbances lowered it, and r²SCAN+rVV10 relaxed it to zero stress. This record uses 3 of them.", "check_against_measurements": "We found no measured energy of solution or charge level to check these against. Ten ions' bonds in silica, two silicate glasses and As₂Se₃ were a mean of 3.7% from those in X-ray absorption, and mostly too long, which missed our mark of 3%. The measured ions have compensating charges nearby, which these lack, and six are in a glass of another composition.", "known_errors": "Cells scatter by a median 0.14 eV, and in 10 trials another seed's first search moved the stablest energy by a mean of 0.15 eV (each about 6% of a typical one), and at worst by 0.65 eV. In cells four times as large, 9 energies at charge +1 moved by a mean of 0.02 eV (about 1%), 16 at +2 by 0.10 eV (2%), and 10 at higher charges by 0.25 eV (5%), and at worst by 0.53 eV. About a tenth of charged sites have a potential that is centred away from the guest, and can be further off. VASP's r²SCAN, at the same structures, differed from 21 energies of solution by a mean of 0.04 eV (1.5%). A search twice as hard found a site over 0.1 eV lower for 16 of 81 charges, and ended that much higher for 3. Real films have rarer and deeper sites, and other defects, than a few small cells do, and their density may differ.", "film_alone": {"atoms_in_a_cell": {"Si": 40, "C": 44, "H": 60}, "density_g_per_cm3": 1.98, "r²SCAN_permittivity_at_Γ_as_a_median_of_three_cells": {"static": 5.76, "optical": 4.25}, "gap_at_Γ_eV": {"r²SCAN": 3.09, "r²SCAN+rVV10": 3.06, "PBEsol": 2.67, "HSE06": 3.7, "DD-PBE0": 4.37}}, "definitions": "An energy of solution is that of moving one atom from its own crystal (hcp Y, relaxed in each semilocal method on a dense mesh), or from the vacuum, to the lowest site found in a cell. Any electrons go to or from the middle of that method's gap. A real contact sets another Fermi level, and each eV higher adds the charge × 1 eV, so a negative energy needn't mean that the metal dissolves. A charge is the whole cell's, and needn't be the guest's oxidation state. Its images are corrected by Kumagai and Oba's scheme. Charges from 0 to +3 were tried. A learned potential relaxed over 100 starts in a cell, in its voids and its bonds, and at each charge r²SCAN relaxed the lowest few and some others. The guest replaces no atom, so a slow reaction with the film could end lower. A charge has values only if r²SCAN leaves no loose electron, hole or spin in the film in at least half of the cells, though the film's own bonds may take up or give a pair of electrons. A level under 0 or over the gap lies in a band. Two of the film's atoms count as bonded up to 0.33 Å over their covalent radii's sum, unless both are Si, Ge, B or P and they share two or more N, O or C neighbours. A bond is listed as broken or made only if their distance also changes by over 0.5 Å, and a metal's contacts with metals, Si or Ge aren't listed.", "stablest_charge_at_mid-gap": {"r²SCAN": "+1", "r²SCAN+rVV10": "+1", "PBEsol": "+1", "HSE06": "+1", "DD-PBE0": "+1"}, "its_mean_energy_of_solution_eV": {"from_its_crystal": {"r²SCAN+rVV10": 0.26, "PBEsol": 0.48}, "from_the_free_atom": {"r²SCAN+rVV10": -4.08, "PBEsol": -4.14, "HSE06": -3.43, "DD-PBE0": -3.44}}, "references'_moments_μB": {"the_free_atom": 1.0, "an_atom_of_its_crystal": {"r²SCAN": 0.7, "r²SCAN+rVV10": 0.6, "PBEsol": 0.0}}, "mean_charge_levels_over_the_valence_edge_eV": {"r²SCAN": {"+3/+1": -0.27}, "r²SCAN+rVV10": {"+3/+1": -0.27}, "PBEsol": {"+3/+1": -0.21, "+1/0": 1.57}, "HSE06": {"+3/+1": 0.17, "+1/0": 2.23}, "DD-PBE0": {"+3/+1": 0.5, "+1/0": 2.56}}, "methods_agree_on": {"the_stablest_charge": true, "the_sign_from_its_crystal": true, "the_sign_from_the_free_atom": true}, "by_charge": {"0": {"mean_from_its_crystal_eV": {"r²SCAN": 0.65, "r²SCAN+rVV10": 0.47, "PBEsol": 0.7}, "mean_from_the_free_atom_eV": {"r²SCAN": -3.46, "r²SCAN+rVV10": -3.86, "PBEsol": -3.91, "HSE06": -3.05, "DD-PBE0": -3.06}, "r²SCAN_lowest_sites": {"cell 1": {"from_its_crystal_eV": 1.09, "film's_bonds_changed": {"broken": {"C–H": 1}}, "neighbours_Å": "H 2.02, H 2.14, H 2.29, C 2.49, H 2.50, C 2.86", "cell's_moment_μB": 1.0, "guest's_Hirshfeld_moment_μB": 0.11, "atoms_within_3.6_Å_of_the_guest_xyz": "H 0.75 0.36 1.84; H 1.38 1.63 0.10; H 1.66 -0.66 -1.43; C -0.14 -2.46 -0.33; H -1.71 1.80 -0.30; C -1.87 1.31 -1.27; C -2.51 -1.24 0.60; Si 1.09 -0.17 -2.75; Si -2.72 -0.39 -1.17; Si 0.84 2.82 -0.79; H 3.07 0.25 -0.16; Si -0.52 1.73 -2.53; H 0.61 -1.76 2.49; Si -1.18 -2.67 1.15; H -1.06 3.19 0.89; C -0.34 -2.21 2.82"}, "cell 2": {"from_its_crystal_eV": 0.3, "film's_bonds_changed": {"broken": {"Si–C": 4}, "made": {"Si–Si": 1, "C–C": 1}}, "neighbours_Å": "H 2.10, H 2.23, C 2.33, C 2.52, Si 2.71, H 2.73, Si 3.01", "cell's_moment_μB": 1.0, "guest's_Hirshfeld_moment_μB": 0.38, "highest_filled_level": {"share_on_the_guest": 0.27}, "lowest_empty_level": {"over_the_film's_valence_edge_eV": 2.59, "share_on_the_guest": 0.18}, "atoms_within_3.6_Å_of_the_guest_xyz": "H -0.12 1.97 0.72; H -1.64 -0.54 1.41; C 0.25 1.21 -1.97; C 2.25 0.51 0.99; Si 2.48 -1.08 0.11; H -1.53 -2.00 -1.05; Si 1.36 2.07 1.20; C -1.25 -2.68 -0.23; Si 0.64 -2.92 -0.37; H -1.79 2.34 -0.64; H 0.07 -0.39 3.02; Si -1.90 -2.03 1.40; H -1.30 0.70 2.81; H -2.46 -0.75 -1.96; Si -0.34 0.02 -3.23; Si -0.94 2.67 -1.83; C -0.46 0.46 3.46"}, "cell 3": {"from_its_crystal_eV": 0.57, "film's_bonds_changed": {"broken": {"Si–C": 3}, "made": {"Si–Si": 2}}, "neighbours_Å": "C 2.28, H 2.29, C 2.40, H 2.49, C 2.55, C 2.62, Si 2.70, C 3.03", "cell's_moment_μB": 1.0, "guest's_Hirshfeld_moment_μB": 0.08, "atoms_within_3.6_Å_of_the_guest_xyz": "C 0.30 1.13 1.96; H -0.34 2.11 -0.83; C -1.31 -1.96 0.45; H -1.95 0.76 -1.33; C 2.49 -0.24 0.48; C 1.50 0.66 -2.05; Si 2.23 -1.01 -1.15; C -2.73 0.09 -0.91; Si -2.08 -1.69 -1.16; Si 1.09 2.36 -1.33; C -0.74 -1.56 -2.49; Si 1.09 -0.36 2.86; Si -0.01 -3.11 0.89; Si 0.27 -0.16 -3.27; H -0.06 -2.40 -2.31; Si -1.21 0.97 2.96; C 1.14 -2.25 2.20; Si 0.79 2.88 1.67; H -1.74 2.97 0.39; Si -3.28 0.97 0.71; C -2.68 0.06 2.25; Si 3.13 1.52 0.68; H 0.84 -3.43 -0.30; Si 2.75 -1.87 1.30; Si -2.50 -1.79 1.83; C 1.97 2.98 0.25"}}}, "+1": {"mean_from_its_crystal_eV": {"r²SCAN+rVV10": 0.26, "PBEsol": 0.48}, "mean_from_the_free_atom_eV": {"r²SCAN+rVV10": -4.08, "PBEsol": -4.14, "HSE06": -3.43, "DD-PBE0": -3.44}, "r²SCAN_lowest_sites": {"cell 1": {"from_its_crystal_eV": 0.55, "charge_correction_in_that_eV": 0.31, "film's_bonds_changed": {"broken": {"C–H": 1}}, "neighbours_Å": "H 2.00, H 2.18, H 2.30, C 2.39, H 2.53, C 2.65, Si 2.93", "cell's_moment_μB": 0}, "cell 2": {"charge_correction_in_that_eV": 0.39, "film's_bonds_changed": {"broken": {"Si–C": 4}, "made": {"Si–Si": 1, "C–C": 1}}, "neighbours_Å": "H 2.10, H 2.26, C 2.28, C 2.49, H 2.64, Si 2.82, Si 3.00", "cell's_moment_μB": 0, "lowest_empty_level": {"over_the_film's_valence_edge_eV": 1.54, "share_on_the_guest": 0.29}, "atoms_within_3.6_Å_of_the_guest_xyz": "H -0.03 1.98 0.69; H -1.65 -0.46 1.47; C 0.32 1.22 -1.90; C 2.24 0.50 0.98; H -1.46 -1.95 -1.01; Si 1.40 2.09 1.24; Si 2.59 -1.11 0.19; C -1.17 -2.58 -0.17; H -1.69 2.27 -0.55; Si 0.71 -2.89 -0.35; H 0.06 -0.36 3.07; Si -1.90 -1.96 1.46; H -2.43 -0.73 -1.90; Si -0.29 0.03 -3.18; H -1.31 0.76 2.90; Si -0.87 2.68 -1.77; C -0.45 0.50 3.53"}, "cell 3": {"from_its_crystal_eV": 0.58, "charge_correction_in_that_eV": 0.31, "film's_bonds_changed": {"broken": {"Si–H": 2, "C–H": 1}, "made": {"Si–H": 2}}, "neighbours_Å": "H 2.00, H 2.20, H 2.28, H 2.31, C 2.34, H 2.38, H 2.41, H 2.65, H 2.65", "cell's_moment_μB": 0, "lowest_empty_level": {"over_the_film's_valence_edge_eV": 1.96, "share_on_the_guest": 0.32}, "atoms_within_3.6_Å_of_the_guest_xyz": "H -1.72 0.88 -0.54; H 1.78 -0.96 -0.85; H 0.17 1.44 1.76; H -1.49 -1.21 -1.29; C 0.45 -1.97 1.17; H 0.26 -1.57 -1.77; H -1.50 -0.38 1.85; H 0.54 2.33 -1.15; H 2.06 1.40 -0.91; C 1.45 2.22 -0.54; C -0.79 -1.83 -1.90; Si -1.10 -1.84 2.14; Si 1.23 2.46 1.31; Si 1.95 -1.45 2.18; Si 2.99 -1.82 -0.46"}}}, "+3": {"mean_from_its_crystal_eV": {"r²SCAN+rVV10": 3.85, "PBEsol": 3.57}, "mean_from_the_free_atom_eV": {"r²SCAN+rVV10": -0.48, "PBEsol": -1.04, "HSE06": -0.06, "DD-PBE0": -0.06}, "r²SCAN_lowest_sites": {"cell 1": {"from_its_crystal_eV": 3.55, "charge_correction_in_that_eV": 2.64, "film's_bonds_changed": "none", "neighbours_Å": "H 2.00, H 2.20, H 2.21, H 2.28, H 2.31, H 2.34, H 2.60, C 3.16", "cell's_moment_μB": 0, "lowest_empty_level": {"over_the_film's_valence_edge_eV": 0.37, "share_on_the_guest": 0.42}}, "cell 2": {"from_its_crystal_eV": 3.77, "charge_correction_in_that_eV": 2.66, "film's_bonds_changed": "none", "neighbours_Å": "H 2.14, H 2.21, H 2.31, H 2.42, H 2.50, C 2.52, H 2.61", "cell's_moment_μB": 0, "lowest_empty_level": {"over_the_film's_valence_edge_eV": 0.19, "share_on_the_guest": 0.51}, "atoms_within_3.6_Å_of_the_guest_xyz": "H 1.32 -1.63 0.45; H -1.71 0.77 -1.16; H 0.01 -0.79 2.17; H -0.07 0.06 -2.42; H 0.36 2.39 0.63; C -1.93 0.77 1.42; H 1.99 1.56 0.67; C 2.18 0.81 1.44; Si -1.99 1.89 -0.11; H 0.01 -2.63 -1.14; C -0.40 2.84 -0.01; Si 2.58 -0.99 1.09; H -1.74 -2.30 -0.81; H 1.61 1.01 2.34; H 2.45 1.29 -1.31; Si -0.87 0.22 2.94; Si -3.08 -0.75 0.79; H 0.05 3.19 -0.93; C -2.38 -2.36 0.07; C 0.54 -2.56 -2.09; H 1.60 -2.40 -1.87; Si -0.04 -1.23 -3.29; H 0.02 1.35 3.25"}, "cell 3": {"charge_correction_in_that_eV": 2.6, "film's_bonds_changed": {"broken": {"Si–H": 1, "Si–C": 1}, "made": {"Si–Si": 1, "C–H": 1}}, "neighbours_Å": "H 2.17, H 2.17, H 2.24, C 2.48, C 2.63, C 2.64, Si 2.69, C 2.70, Si 2.90", "cell's_moment_μB": 0, "lowest_empty_level": {"over_the_film's_valence_edge_eV": 0.29, "share_on_the_guest": 0.37}}}}}, "charges_with_no_value": {"+2": "In r²SCAN much of the spin lies in the film, away from the guest, in most or all of the cells."}, "doubts": ["Some of these results are doubtful; see the notes after them."], "notes_on_the_results": {"doubts": ["At charge 0 in cell 1, in PBEsol, an electron lies in the film, away from the guest.", "At charge 0 in cell 1, in r²SCAN, r²SCAN+rVV10, HSE06 and DD-PBE0, much of the spin lies in the film, away from the guest.", "At charge +3 in cell 3, the film ends 1.25 eV lower in r²SCAN once the guest is taken out again, and that gain isn't counted."]}, "run_times": ["the guest's starting places, by geometry alone, 3 runs: 22 to 23 s each on 4 vCPUs (Intel Xeon).", "relaxations with a learned potential, and not DFT, 24 runs (145 atoms): 6 to 33 s each on one shared H100.", "relaxations at each charge, in r²SCAN at the searches' cutoff, in our DFT code, 3 runs (145 atoms): 891 to 1,638 s each on 16 vCPUs (AMD EPYC 9755).", "single points in r²SCAN, then r²SCAN+rVV10, then PBEsol, with the search for lower states, in our DFT code, 12 runs (144 to 145 atoms): 31 to 516 s each on 8 vCPUs (AMD EPYC, AMD EPYC 9755, Intel Xeon).", "single points in HSE06, then DD-PBE0, with the search for lower states, in our DFT code, 3 runs (144 atoms): 13 to 19 s each on one H200.", "relaxations of the film with the guest taken out, in r²SCAN at the searches' cutoff, in our DFT code, 3 runs (144 atoms): 179 to 255 s each on 4 vCPUs (AMD EPYC 9755).", "hybrid single points in our DFT code, with no result as it stopped with an error: 3 s on one H100.", "single points in HSE06, then DD-PBE0, with the search for lower states, in our DFT code (145 atoms): 447 s on 16 vCPUs (AMD EPYC).", "single points in HSE06, then DD-PBE0, with the search for lower states, in our DFT code, 8 runs (145 atoms): 14 to 30 s each on one H100.", "single points in r²SCAN, with the search for lower states, in our DFT code, 2 runs (144 atoms): 178 to 397 s each on 8 vCPUs (AMD EPYC 9755).", "relaxations at each charge, in r²SCAN at the searches' cutoff, in our DFT code (145 atoms): 235 s on 4 vCPUs (AMD EPYC 9755).", "the free atom in r²SCAN, in our DFT code (1 atoms): 145 s on 8 vCPUs (AMD EPYC).", "the free atom in r²SCAN+rVV10, in our DFT code (1 atoms): 207 s on 8 vCPUs (AMD EPYC).", "the free atom in PBEsol, in our DFT code (1 atoms): 84 s on 8 vCPUs (AMD EPYC).", "the free atom in HSE06, in our DFT code (1 atoms): 171 s on 8 vCPUs (AMD EPYC).", "the free atom in DD-PBE0, in our DFT code (1 atoms): 124 s on 8 vCPUs (AMD EPYC).", "the guest's own crystal, relaxed in r²SCAN, in our DFT code (2 atoms): 64 s on 8 vCPUs (AMD EPYC).", "the guest's own crystal, relaxed in r²SCAN+rVV10, in our DFT code (2 atoms): 63 s on 8 vCPUs (AMD EPYC).", "the guest's own crystal, relaxed in PBEsol, in our DFT code (2 atoms): 26 s on 8 vCPUs (AMD EPYC)."]}